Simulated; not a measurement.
{"formula": "CaTi5O11", "space_group": "Pnma", "property": "band gap under pressure", "method": {"name": "r²SCAN, from cells of slightly less and more volume with the shape and atoms relaxed, at 0 K", "program": "dft", "known_error": "In our tests of r²SCAN on nine mostly stiff crystals without moments, the gap's dE/d ln V was on average 1.0 eV from the measured one and its dE/dP 7 meV per GPa, though a soft crystal's error per GPa can be many times that."}, "notes": ["The remaining notes are on the crystal's structure and ground state.", "In a wide-gap oxide of Ti, V, Nb, Ta, Mo or W, the gap in r²SCAN is typically 0 to 15% below the measured edge of absorption, by our tests."], "caution": "Some of these results are doubtful; see the notes after them.", "structure": {"cell": {"a": 12.047, "b": 17.791, "c": 3.767}, "sites": [["Ca", "4c", 0.1191, 0.25, 0.0066], ["Ti", "4c", 0.4067, 0.25, 0.9729], ["Ti", "8d", 0.0668, 0.0775, 0.5004], ["Ti", "8d", 0.2283, 0.5752, 0.5007], ["O", "4c", 0.4235, 0.25, 0.5015], ["O", "8d", 0.0456, 0.1779, 0.5013], ["O", "8d", 0.0793, 0.5452, 0.5003], ["O", "8d", 0.1063, 0.0765, 0.0007], ["O", "8d", 0.2097, 0.675, 0.4993], ["O", "8d", 0.2403, 0.0544, 0.5006]], "relaxed_in": "r²SCAN", "starting_structure": "a calculated one from the Materials Cloud three-dimensional crystals database, as copied in the data set Massive Atomic Diversity"}, "values": {"gap_slope_with_pressure_meV_per_GPa": 0.2, "gap_slope_with_log_volume_eV": -0.04, "least_direct_gap_slope_with_log_volume_eV": -2.22, "hydrostatic_bulk_modulus_GPa": 178}, "ground_state": {"method": "r²SCAN", "program": "dft", "energy_above_hull_meV_per_atom": 1, "band_gap_eV": 3.02, "magnetic_order": "none"}, "notes_on_the_results": {"notes": ["With 2% less and more volume (steps of 0.02 in ln V), and the shape and atoms relaxed, the pressure changes by +3.72 and −3.38 GPa, which is a bulk modulus of 178 GPa. Each 1% of volume changes a by 0.31%, b by 0.39% and c by 0.30%.", "The r²SCAN gap changes by +2 meV when squeezed and by 0 meV when stretched, so dE/d ln V is −0.04 eV and dE/dP is 0.2 meV per GPa. The two sides differ, so that slope is rough.", "The least direct gap changes by +46 meV when squeezed and by −43 meV when stretched, so its dE/d ln V is −2.22 eV and its dE/dP is 12.5 meV per GPa.", "A slope of under 1 eV in the volume is within the method's error, so even its sign is unsure."]}, "run_times": {"this_property": ["r²SCAN relaxation in a fixed cell, 6 runs (68 atoms, 60 k-points): from 48 s (1 step) to 2.0 min (6 steps) on 16 vCPUs (AMD EPYC), summing to 8.8 min.", "r²SCAN single point with band energies, 3 runs (68 atoms, 12 k-points, bands at 25 k-points): 39 to 41 s each on 16 vCPUs (AMD EPYC), summing to 2.0 min.", "Together these used 2.9 vCPU-hours."]}}